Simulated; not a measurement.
{"formula": "ZnMn2O4", "space_group": "Cm", "property": "refractive index and optical absorption", "method": {"name": "r²SCAN+U by independent particles, moved to HSE06's gap, without excitons, local fields, phonons or spin–orbit coupling", "program": "dft", "known_error": "We have no test on magnets, and in our tests on 54 other crystals with direct gaps over 1.2 eV, it missed the refractive index measured below the gap by 3% on average."}, "notes": ["The onsets share the error of HSE06's gap. In our tests on 44 magnetic insulators of 3d metals, HSE06 missed the measured gap, mostly an edge of absorption, by 0.7 eV on average, and was usually too wide.", "The remaining notes are on the crystal's structure and ground state.", "In our tests on oxides, the gap in r²SCAN with a U missed measured ones by 0.5 eV on average, and was about as often too wide as too narrow.", "r²SCAN+U can choose the wrong magnetic order, or give one to a crystal that really has none.", "With a U, an order of the d orbitals can distort a crystal far more than it really does."], "caution": "Some of these results are doubtful; see the notes after them.", "structure": {"cell": {"a": 10.178, "b": 6.029, "c": 6.046, "beta": 125.49}, "sites": [["Zn", "2a", 0, 0, 0], ["Zn", "2a", 0.374, 0, 0.6035], ["Mn", "2a", 0.3749, 0, 0.1032], ["Mn", "2a", 0.7505, 0, 0.205], ["Mn", "4b", 0.1247, 0.2508, 0.6008], ["O", "2a", 0.1275, 0, 0.4021], ["O", "2a", 0.1441, 0, 0.885], ["O", "2a", 0.6026, 0, 0.3195], ["O", "2a", 0.6191, 0, 0.7952], ["O", "4b", 0.3609, 0.2261, 0.8582], ["O", "4b", 0.3898, 0.2212, 0.348]], "relaxed_in": "r²SCAN+U (U = 1.7 eV on Mn)", "starting_structure": "a calculated one from the Alexandria database"}, "values": {"refractive_index_at_long_wavelengths": 2.27, "electronic_permittivity": 5.17, "refractive_index_at_589_nm": 2.47, "refractive_index_at_589_nm_by_polarisation": {"at 20° from c": 2.35, "at 56° from a": 2.51, "along b": 2.54}, "birefringence_at_long_wavelengths": 0.119, "birefringence_at_589_nm": 0.19, "abbe_number": null, "onset_of_direct_absorption_at_1_per_μm_eV": 2.32, "onset_above_band_gap_eV": 0.32, "onset_of_direct_absorption_at_10_per_μm_eV": 3.03, "direct_absorption_at_589_nm_per_μm": 0, "efficiency_of_an_ideal_solar_cell_0.5_μm_thick_by_direct_absorption_percent": 13.1}, "measured": ["Measured on ZnMn2O4 (I41/amd): refractive index 2.35 (at 589 nm, middle principal value).", "Measured on ZnMn2O4 (hetaerolite, I41/amd): refractive index 2.35 (at 589 nm, in the basal plane).", "Measured on ZnMn2O4 (hetaerolite, I41/amd): refractive index 2.1 (at 589 nm, along c)."], "ground_state": {"method": "r²SCAN+U", "program": "dft", "energy_above_hull_meV_per_atom": 49, "magnetic_order": "antiferromagnetic"}, "notes_on_the_results": {"notes": ["Every transition is moved up by 1.21 eV, which makes the least direct gap 2.23 eV, as in HSE06. The band gap in HSE06 is 2.00 eV, and without phonons nothing is absorbed between the two.", "The transition across r²SCAN+U's least direct gap is forbidden or nearly so: its Kane energy 2|p|²/m is under 0.01 eV. No transition at that point up to 3.0 eV higher has a mean Kane energy of 1 eV.", "Some polarisation reaches 1 per μm at 2.27 eV, and at 3.04 eV all of them do, a spread of 0.77 eV. The first polarisation lies along b and the last at 20° from a, 90° apart.", "Up to 9 eV, the mean ε₂, smoothed by 0.1 eV, has peaks of 3.5 at 3.2 eV, 4.6 at 5.2 eV and 4.4 at 6.1 eV.", "The mean index rises by 0.2707 from 656 to 486 nm, for an Abbe number of 5.4, which doesn't count, since the crystal absorbs at or near those wavelengths.", "Sunlight (AM1.5G) offers 14.5 mA/cm² above the band gap of 2.00 eV, of which a film 500 nm thick on a mirror, with no reflection at its front, absorbs 8.4 by direct transitions. With only the radiative loss of a perfect absorber with that gap, a film's efficiency would be 13.1%. That is as uncertain as the absorption near the edge.", "The shift exceeds the gap that it corrects, so the strength of the absorption near the edge is uncertain. Where that absorption is strong, the index is uncertain too, even at long wavelengths. In a magnet one shift for all transitions is crude, and those within an ion's own shell, which colour many such crystals, are missing.", "The remaining notes are on the crystal's structure and ground state.", "The crystal's relaxation began in space group R3m with 14 atoms in the primitive cell, and didn't keep that symmetry.", "The crystal lies 49 meV per atom above another structure of this formula, a measured one (COD 9012842) in space group I4_1/amd."]}, "run_times": {"this_property": ["HSE06 single point with band energies (28 atoms, 24 k-points, bands at 3 k-points, spin-polarised): 57 s on 16 vCPUs (AMD EPYC).", "r²SCAN+U single point with independent-particle optics (28 atoms, 120 k-points, 60-point k-mesh for the optics, 244 bands, k·p interpolation between the k-points, spin-polarised): 3.5 min on 16 vCPUs (Intel Xeon).", "r²SCAN+U single point with independent-particle optics (28 atoms, 120 k-points, 1 k-point for the optics, 75 empty bands, spin-polarised): 88 s on 16 vCPUs (AMD EPYC).", "Together these used 94 vCPU-minutes."]}}